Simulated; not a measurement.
{"formula": "LiH", "space_group": "Fm-3m", "property": "the band gap in LAK, TASK, mTASK or HLE17, semilocal stand-ins for a hybrid", "method": {"name": "a meta-GGA made for gaps, starting from the crystal as relaxed in r²SCAN", "program": "VASP 6.6.1", "settings": {"functional": "TASK"}, "run_in": "TASK", "in_general": "Each meta-GGA is self-consistent on the ground state's structure and magnetic order, without spin–orbit coupling. In our tests against measured gaps, mean errors for s–p semiconductors and wide-gap insulators were: TASK +0.1 and −0.5 eV, mTASK +0.4 and +0.5, LAK −0.2 and −2.4, HLE17 −0.3 and −1.7, and r²SCAN −0.6 and −2.5. All were low for oxides with empty d shells, and TASK averaged −0.7 in oxides and fluorides. VASP gives the levels, and our own scripts find the band edges. Any check in GPAW calls Libxc through a wrapper of our own for LAK and HLE17, and makes some of its PAW files afresh."}, "values": {"band_gap_in_TASK_in_eV": 5.4, "excess_of_the_least_direct_gap_over_the_band_gap_in_TASK_in_eV": 0}, "structure": {"cell": {"a": 4.006}, "sites": [["Li", "4a", 0, 0, 0], ["H", "4b", 0.5, 0.5, 0.5]], "relaxed_in": "r²SCAN", "starting_structure": "a measured one, of the deuterated compound, from the Crystallography Open Database"}, "notes_on_the_results": {"notes": ["Band gap in TASK, by VASP, on the structure that r²SCAN gave: 5.40 eV, direct, at X.", "Band gap in r²SCAN itself, by our DFT code in the ground state: 3.63 eV, direct, at X."]}, "run_times": {"this_calculation": ["VASP, TASK ground state and band-edge search (2 atoms, 8×8×8 k-mesh): 23 s on 16 vCPUs (AMD EPYC)."]}}